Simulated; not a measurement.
{"formula": "MgNiIn2", "space_group": "Cmcm", "property": "plasma frequency and Fermi velocity", "method": {"name": "r²SCAN", "program": "The DFT code and BoltzTraP2 26.3.1", "known_error": "In our tests on 28 metals, its plasma frequencies missed the measured ones by 13% in the median and were mostly too high, most of all in the magnets Fe and FeSn, at 1.7 and 2.6 times the measured."}, "notes": ["BoltzTraP2 interpolated the bands from 4186 irreducible k-points. The sums over the Fermi surface are at 300 K, without spin–orbit coupling. The plasma frequency is Drude's, unscreened. All electrons are taken to have one mean free path λ, which isn't calculated. Correlations that make electrons heavier are left out."], "values": {"plasma_frequency_eV": 5.42, "rms_fermi_velocity_1e5_m_per_s": 7.97, "resistivity_times_mean_free_path_1e-16_ohm_m2": 14.0, "lowest_plasma_frequency_eV": 4.41, "highest_plasma_frequency_eV": 6.18, "resistivity_times_mean_free_path_along_best_axis_1e-16_ohm_m2": 11.2, "resistivity_times_mean_free_path_along_worst_axis_1e-16_ohm_m2": 19.1}, "structure": {"cell": {"a": 4.092, "b": 9.683, "c": 7.73}, "sites": [["Mg", "4c", 0, 0.0627, 0.25], ["Ni", "4c", 0, 0.7768, 0.25], ["In", "8f", 0, 0.3552, 0.0541]], "relaxed_in": "r²SCAN", "starting_structure": "a calculated one from the Alexandria database"}, "ground_state": {"method": "r²SCAN", "program": "dft", "energy_above_hull_meV_per_atom": 16, "magnetic_order": "none"}, "notes_on_the_results": {"notes": ["The plasma frequency is 6.18 eV along a, 5.52 along c and 4.41 along b, with a root mean square of 5.42. On their own k-mesh, these sums have 0.34 states per eV and atom at the Fermi level.", "The resistivity times λ is 11.2 × 10⁻¹⁶ Ω m² along a, 13.7 along c and 19.1 along b, with a harmonic mean of 14.0."]}, "run_times": {"this_property": ["r²SCAN single point with band energies (8 atoms, 288 k-points, bands at 90 k-points): 16 s on 4 vCPUs (AMD EPYC).", "r²SCAN single point with band energies, 9 runs (8 atoms, 288 k-points): from 8 s (bands at 320 k-points) to 30 s (bands at 2,093 k-points) on 16 vCPUs (AMD EPYC), summing to 2.6 min.", "BoltzTraP2, band interpolation and Boltzmann transport, 4 runs (8 atoms, 5 bands): from 7 s (90 irreducible k-points) to 22 s (1,615 irreducible k-points) on 4 vCPUs (AMD EPYC), summing to 49 s.", "BoltzTraP2, band interpolation and Boltzmann transport (8 atoms, 5 bands, 4,186 irreducible k-points): 56 s on 32 vCPUs (Intel Xeon).", "Together these used 76 vCPU-minutes."]}}